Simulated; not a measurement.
{"formula": "Cr2Rh5Ir", "space_group": "Amm2", "property": "Bader charges", "method": {"name": "r²SCAN, with Bader's analysis of the density", "program": "our DFT code", "known_error": "In our tests on over 100 crystals, our DFT code's and VASP's mean charges of an element differed by 0.01 e in the median, and by about 0.3 e at most, in perchlorates, where our DFT code's match a calculation with all the electrons."}, "notes": ["A Bader charge is not an oxidation state: in a salt it's usually smaller, and in an alloy it also counts how the atoms share the space.", "Our own script averages the atoms' charges, and gives any maximum of the density on a bond between two like atoms of a non-metal or metalloid to those atoms.", "Electrons between the atoms, as in an electride, count as an atom's unless the density has a maximum there.", "The values leave out spin–orbit coupling.", "The remaining notes are on the crystal's structure and ground state.", "r²SCAN puts the magnetic metals Cr, Fe and Co too low in energy beside many of their compounds, so one that has been made can seem unstable, most of all where that element is among its competing phases.", "r²SCAN can give a metal moments that are too large, or that the real one lacks, and can choose the wrong order."], "caution": "The crystal's structure or ground state is in some doubt; see the notes after the results.", "values": {"mean_charges_e": {"Cr": 1.04, "Rh": -0.3, "Ir": -0.58}, "mean_basin_volumes_Å3": {"Cr": 9.4, "Rh": 14.6, "Ir": 16.6}}, "structure": {"cell": {"a": 4.297, "b": 5.388, "c": 9.357}, "sites": [["Cr", "2a", 0, 0, 0], ["Cr", "2b", 0.5, 0, 0.3349], ["Rh", "2a", 0, 0, 0.4994], ["Rh", "4d", 0, 0.2475, 0.2514], ["Rh", "4e", 0.5, 0.2479, 0.0838], ["Ir", "2b", 0.5, 0, 0.8358]], "relaxed_in": "r²SCAN", "starting_structure": "a calculated one from the Open Quantum Materials Database"}, "ground_state": {"method": "r²SCAN", "program": "our DFT code", "energy_above_hull_meV_per_atom": 25, "magnetic_order": "antiferromagnetic"}, "notes_on_the_results": {"notes": ["The remaining notes are on the crystal's structure and ground state.", "In its magnetic order, a distortion shifts atoms by up to 0.02 Å, which is averaged out in the structure that is given."]}, "run_times": {"this_property": ["Our DFT code, r²SCAN single point with Bader charges (16 atoms, 405 k-points, spin-polarised): 1.8 min on 16 vCPUs (AMD EPYC)."]}}